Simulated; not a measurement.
{"series": "The resistivity of foreign atoms on the Si site of Ti5Si3", "what_changes": "the foreign element", "about": "These values are gathered from the members' own records, and the series may have further members that aren't given here. A pair of members is compared in the methods that have both. The methods disagree on it if two put it in opposite orders, each by more than any stated margin, and it's otherwise too close to tell if one is within that margin. Signs are counted likewise. A percentage is null where the mean size is within the margin. Agreement between methods doesn't show that they're right.", "quantities": [{"quantity": "the added resistivity in the dilute limit, in µΩ·cm per at.%, as a mean over directions", "methods_and_checks": ["The cold residual resistivity of a lone relaxed defect, by plane-wave PAW DFT, with no spin–orbit coupling. This method passed its lab check on elemental metals. The main method differed from the measured residual resistivities of 67 solutes and vacancies, in 12 elemental metals, by 30% on average, where our limit for passing is 35%. The 6 vacancies were off by a factor of 1.6 on average (5 too high), and the 12 solutes in cobalt by a factor of 1.6 on average (11 too low). The worst was a magnetic solute, too low by a factor of 4.9 in r²SCAN, but within a quarter in three other functionals. The main method differed from 6 less certain values, among them Ru's only two, by a factor of 2.3 on average. We found no measurement for Rh, Ir or a compound."], "members": [{"member": "C", "note": "Defects add very much in this crystal, as they do in semimetals. The value is only the slope at vanishing concentration, with the pure, cold crystal's Fermi level. A whole at.% would shift and blur the bands, and may add far less, as it may at room temperature. In r²SCAN it's only metastable, since the same atoms are 0.17 eV lower as a pair: C in a hole 3.1 Å from a vacancy on the Si site.", "r²SCAN": 18.7, "PBEsol": 18.0, "RPBE": 18.3, "LAK": 19.1}, {"member": "N", "note": "Defects add very much in this crystal, as they do in semimetals. The value is only the slope at vanishing concentration, with the pure, cold crystal's Fermi level. A whole at.% would shift and blur the bands, and may add far less, as it may at room temperature. In r²SCAN it lies 1.0 eV above two separate defects, N between the sites and a vacancy on the Si site, so it's probably only metastable against parting into those.", "r²SCAN": 27.1, "PBEsol": 25.9, "RPBE": 27.7, "LAK": 29.0}, {"member": "O off the middle of the Si site", "note": "Defects add very much in this crystal, as they do in semimetals. The value is only the slope at vanishing concentration, with the pure, cold crystal's Fermi level. A whole at.% would shift and blur the bands, and may add far less, as it may at room temperature. In r²SCAN it lies 0.8 eV above two separate defects, O between the sites and a vacancy on the Si site, so it's probably only metastable against parting into those.", "r²SCAN": 50.9, "PBEsol": 47.8, "RPBE": 50.2, "LAK": 52.6}, {"member": "Cl", "note": "Defects add very much in this crystal, as they do in semimetals. The value is only the slope at vanishing concentration, with the pure, cold crystal's Fermi level. A whole at.% would shift and blur the bands, and may add far less, as it may at room temperature.", "r²SCAN": 22.9, "PBEsol": 22.0, "RPBE": 22.7, "LAK": 24.3}], "agreement": {"margin": 0.1, "all methods": {"on_each_member's_sign": {"agree": 4, "disagree": 0}, "on_each_pair's_order": {"agree": 6, "disagree": 0}}, "PBEsol against r²SCAN": {"on_each_member's_sign": {"agree": 4, "disagree": 0}, "on_each_pair's_order": {"agree": 6, "disagree": 0}, "mean_difference": -1.48, "mean_absolute_difference_as_percent_of_the_mean_size": 4.9, "mean_absolute_difference_in_changes_between_members_as_percent_of_their_mean_size": 7.4}, "RPBE against r²SCAN": {"on_each_member's_sign": {"agree": 4, "disagree": 0}, "on_each_pair's_order": {"agree": 6, "disagree": 0}, "mean_difference": -0.175, "mean_absolute_difference_as_percent_of_the_mean_size": 1.6, "mean_absolute_difference_in_changes_between_members_as_percent_of_their_mean_size": 4.1}, "LAK against r²SCAN": {"on_each_member's_sign": {"agree": 4, "disagree": 0}, "on_each_pair's_order": {"agree": 6, "disagree": 0}, "mean_difference": 1.35, "mean_absolute_difference_as_percent_of_the_mean_size": 4.5, "mean_absolute_difference_in_changes_between_members_as_percent_of_their_mean_size": 4.8}}}]}